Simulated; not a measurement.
{"formula": "Y2Pd3Si5", "space_group": "Ibam", "property": "orbital make-up of the electronic states", "method": {"name": "r²SCAN, with Löwdin's projections of the states", "program": "our DFT code", "known_error": "In our tests on 61 crystals, our DFT code and VASP agreed within 0.05 eV on a centre and 1 point on a share nine times in ten, but another choice of orbitals often changes a share by 10 to 60% of itself, and typically moves a centre by 0.1 eV, or by 0.3 for an early metal's d and 0.7 for a metal's p."}, "notes": ["Our DFT code projects the states on free atoms' orbitals, made orthogonal by Löwdin's method, and our own script averages over energy, so counts and shares are approximate.", "A shell's centre is the mean energy of the middle 80% of its filled states, over all its element's atoms, and its marks are the means around their 10% and 90% points. Its count includes its share of the bonds, so a formally empty shell has one too.", "Energies are from the Fermi level, and states are counted down to −12 eV, or −17 for Y 4d and Si 3p. A shell may have gaps between its marks, so its centre is a mean and needn't be a level. Weight in a distant band can pull a mark far out, and the centre too.", "Densities of states are of both spins, and are converged to about 5%, except beside narrow peaks and in dips. Those at the Fermi level are averaged over about 0.1 eV, so beside a steep edge they take in its tail.", "The rest of the states lies in shells that aren't named, such as most elements' outer s, or in no orbital, as between the atoms. Most metals' empty p shells aren't projected on, so their neighbours' counts and shares take in part of that weight.", "The d shell of Y is wide enough to take in part of the neighbours' states, so its weight in the filled states and at the Fermi level can be too high."], "values": {"filled_shells": {"Y 4d": {"electrons_per_atom": 2.2, "centre_eV": -3.02, "lower_mark_eV": -8.2, "upper_mark_eV": -0.6}, "Pd 4d": {"electrons_per_atom": 9.2, "centre_eV": -4.75, "lower_mark_eV": -6.5, "upper_mark_eV": -2.7}, "Si 3p": {"electrons_per_atom": 2.9, "centre_eV": -4.21, "lower_mark_eV": -8.2, "upper_mark_eV": -1.1}}, "states_at_the_fermi_level_per_eV_per_atom": 0.24, "mean_states_per_eV_per_atom_in_ranges_from_the_fermi_level": {"−1.5 to 0 eV": 0.34, "−0.3 to 0 eV": 0.26, "0 to 0.3 eV": 0.24, "0 to 1.5 eV": 0.3}, "shares_at_the_fermi_level_percent": {"Si 3p": 40, "Y 4d": 28, "Pd 4d": 17, "the rest": 15}, "states_at_the_fermi_level_per_eV_per_atom_of_its_element": {"Y 4d": 0.33, "Pd 4d": 0.13, "Si 3p": 0.19}}, "structure": {"cell": {"a": 9.933, "b": 11.53, "c": 5.897}, "sites": [["Y", "8j", 0.233, 0.3722, 0], ["Pd", "4a", 0, 0, 0.25], ["Pd", "8j", 0.1116, 0.6381, 0], ["Si", "4b", 0.5, 0, 0.25], ["Si", "8g", 0, 0.2256, 0.25], ["Si", "8j", 0.1514, 0.1146, 0]], "relaxed_in": "r²SCAN", "starting_structure": "a calculated one from the Alexandria database"}, "ground_state": {"method": "r²SCAN", "program": "our DFT code", "energy_above_hull_meV_per_atom": 19, "magnetic_order": "none"}, "notes_on_the_results": {"notes": ["Within 1.5 eV of the Fermi level the density of states, per eV and atom and averaged over about 0.1 eV, is highest (0.51) at −1.40 eV. Within 1.5 eV of the Fermi level it is lowest (0.21) at −0.40 eV."]}, "run_times": {"this_property": ["Our DFT code, r²SCAN single point with density of states (20 atoms, 7×7×7 k-mesh, 13×13×13 k-mesh for the density of states): 90 s on 16 vCPUs (AMD EPYC)."]}}